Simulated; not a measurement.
{"formula": "W2IrB2", "space_group": "Immm", "property": "plasma frequency and Fermi velocity", "method": {"name": "r²SCAN", "program": "The DFT code and BoltzTraP2 26.3.1", "known_error": "In our tests on 28 metals, its plasma frequencies missed the measured ones by 13% in the median and were mostly too high, most of all in the magnets Fe and FeSn, at 1.7 and 2.6 times the measured."}, "notes": ["BoltzTraP2 interpolated the bands from 1586 irreducible k-points. The sums over the Fermi surface are at 300 K, without spin–orbit coupling. The plasma frequency is Drude's, unscreened. All electrons are taken to have one mean free path λ, which isn't calculated. Correlations that make electrons heavier are left out."], "values": {"plasma_frequency_eV": 4.75, "rms_fermi_velocity_1e5_m_per_s": 5.19, "resistivity_times_mean_free_path_1e-16_ohm_m2": 12.1, "lowest_plasma_frequency_eV": 3.83, "highest_plasma_frequency_eV": 5.83, "resistivity_times_mean_free_path_along_best_axis_1e-16_ohm_m2": 8.06, "resistivity_times_mean_free_path_along_worst_axis_1e-16_ohm_m2": 18.2}, "structure": {"cell": {"a": 3.243, "b": 4.734, "c": 7.361}, "sites": [["W", "4i", 0, 0, 0.3057], ["Ir", "2b", 0, 0.5, 0.5], ["B", "4g", 0, 0.3118, 0]], "relaxed_in": "r²SCAN", "starting_structure": "a calculated one from the Alexandria database"}, "ground_state": {"method": "r²SCAN", "program": "dft", "energy_above_hull_meV_per_atom": 56, "magnetic_order": "none"}, "notes_on_the_results": {"notes": ["The plasma frequency is 5.83 eV along b, 4.36 along a and 3.83 along c, with a root mean square of 4.75. On their own k-mesh, these sums have 0.36 states per eV and atom at the Fermi level.", "The resistivity times λ is 8.06 × 10⁻¹⁶ Ω m² along b, 14.3 along a and 18.2 along c, with a harmonic mean of 12.1."]}, "run_times": {"this_property": ["r²SCAN single point with band energies, 4 runs (5 atoms, 864 k-points): from 15 s to 20 s (both of those: bands at 320 k-points) on 4 vCPUs (AMD EPYC), summing to 69 s.", "r²SCAN single point with band energies (5 atoms, 864 k-points, bands at 1,586 k-points): 9 s on 16 vCPUs (AMD EPYC).", "BoltzTraP2, band interpolation and Boltzmann transport, 3 runs (5 atoms, 3 bands): from 7 s (244 irreducible k-points) to 15 s (1,586 irreducible k-points) on 4 vCPUs (AMD EPYC), summing to 29 s.", "Together these used 8.9 vCPU-minutes."]}}